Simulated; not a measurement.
{"formula": "C3H6KO7P", "space_group": "P2_12_12_1", "property": "Bader charges", "method": {"name": "r²SCAN+rVV10, with Bader's analysis of the density", "program": "our DFT code", "known_error": "In our tests on over 100 crystals, our DFT code's and VASP's mean charges of an element differed by 0.01 e in the median, and by about 0.3 e at most, in perchlorates, where our DFT code's match a calculation with all the electrons."}, "notes": ["Sites are numbered by element in the order of the structure's list, and are given only where an element's atoms differ by 0.05 e or more.", "A Bader charge is not an oxidation state: in a salt it's usually smaller, and in an alloy it also counts how the atoms share the space.", "Our own script averages the atoms' charges, and gives any maximum of the density on a bond between two like atoms of a non-metal or metalloid to those atoms.", "The remaining notes are on the crystal's structure and ground state.", "The gap in r²SCAN+rVV10 is typically 20 to 30% too narrow, by our tests."], "values": {"mean_charges_e": {"K": 0.9, "H": 0.37, "C": 0.9, "P": 3.86, "O": -1.38}, "charges_of_unlike_sites_e": {"H1": 0.66, "H2": 0.08, "H3": 0.63, "H4": 0.66, "H5": 0.07, "H6": 0.08, "C1": 1.68, "C2": 0.56, "C3": 0.45, "O1": -1.53, "O2": -1.27, "O3": -1.2, "O4": -1.55, "O5": -1.24, "O6": -1.39, "O7": -1.48}, "mean_basin_volumes_Å3": {"K": 20.1, "H": 3.6, "C": 6.2, "P": 2.9, "O": 17.1}}, "structure": {"cell": {"a": 7.17, "b": 7.425, "c": 14.395}, "sites": [["K", "4a", 0.1004, 0.0029, 0.1837], ["H", "4a", 0.0652, 0.7125, 0.7018], ["H", "4a", 0.06, 0.5209, 0.9875], ["H", "4a", 0.1033, 0.0937, 0.3818], ["H", "4a", 0.1303, 0.7781, 0.5533], ["H", "4a", 0.1449, 0.8371, 0.9648], ["H", "4a", 0.2148, 0.4306, 0.5349], ["C", "4a", 0.0755, 0.7171, 0.8355], ["C", "4a", 0.2061, 0.7348, 0.9189], ["C", "4a", 0.2032, 0.5583, 0.9713], ["P", "4a", 0.2345, 0.2185, 0.9177], ["O", "4a", 0.0308, 0.1911, 0.8938], ["O", "4a", 0.0903, 0.1865, 0.6544], ["O", "4a", 0.1082, 0.2243, 0.395], ["O", "4a", 0.1266, 0.8753, 0.3573], ["O", "4a", 0.1581, 0.7332, 0.7542], ["O", "4a", 0.2114, 0.5733, 0.411], ["O", "4a", 0.2471, 0.831, 0.5238]], "relaxed_in": "r²SCAN+rVV10", "starting_structure": "a measured one from the Crystallography Open Database"}, "ground_state": {"method": "r²SCAN+rVV10", "program": "our DFT code", "energy_above_hull_meV_per_atom": 125, "magnetic_order": "none"}, "notes_on_the_results": {"notes": ["The basins leave out 4% of the cell, where the density is under 0.001 electrons per bohr³."]}, "run_times": {"this_property": ["Our DFT code, r²SCAN+rVV10 single point with Bader charges (72 atoms, 48 k-points): 44 s on 16 vCPUs (AMD EPYC)."]}}